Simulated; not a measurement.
{"formula": "Li2EuGeSeS3", "space_group": "Cm", "property": "band gap", "method": {"name": "HSE06, without phonons or spin–orbit coupling", "program": "our DFT code", "known_error": "In our tests on three rock-salt chalcogenides of divalent europium, HSE06's gap was 1 to 1.5 eV narrower than the measured one, and we have no test on its other compounds."}, "notes": ["Whether the gap is direct is judged in the zone of the magnetic cell, which is twice as large as the crystal's primitive cell and folds its bands.", "With divalent europium this gap depends on the code: VASP's is usually about 0.3 eV narrower than our DFT code's.", "HSE06 with spin–orbit coupling isn't set up here for magnets.", "The remaining notes are on the crystal's structure and ground state.", "r²SCAN can make the volume of a compound of divalent Eu 5% too small.", "r²SCAN puts europium's filled 4f states too high, so the real gap may be much wider than r²SCAN's.", "r²SCAN can choose the wrong magnetic order, or give one to a crystal that really has none."], "caution": "The crystal's structure or ground state is in some doubt; see the notes after the results.", "structure": {"cell": {"a": 7.789, "b": 9.256, "c": 6.094, "beta": 129.03}, "sites": [["Li", "4b", 0, 0.2418, 0], ["Eu", "2a", 0.4911, 0, 0.5083], ["Ge", "2a", 0.9741, 0, 0.4863], ["Se", "2a", 0.3461, 0, 0.8979], ["S", "2a", 0.9471, 0, 0.1012], ["S", "4b", 0.3159, 0.303, 0.4947]], "relaxed_in": "r²SCAN", "starting_structure": "a calculated one from the Open Quantum Materials Database"}, "values": {"band_gap_eV": 2.07, "gap_type": "indirect", "least_direct_gap_eV": 2.12, "band_gap_with_spin_orbit_eV": null}, "ground_state": {"method": "r²SCAN", "program": "our DFT code", "energy_above_hull_meV_per_atom": 4, "band_gap_eV": 0.32, "magnetic_order": "antiferromagnetic", "kind_of_order_is_decided_in_this_method": false}, "notes_on_the_results": {"notes": ["The remaining notes are on the crystal's structure and ground state.", "The magnetic order is undecided, since the lowest states are too close to rank with confidence."]}, "run_times": {"this_property": ["Our DFT code, HSE06 single point with band energies (16 atoms, 30 k-points, bands at 4 k-points, spin-polarised): 60 s on 16 vCPUs (AMD EPYC)."]}}